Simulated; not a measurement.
{"property": "core-level binding energies and their shifts (XPS)", "molecule": "GeH2", "molecule_name": "germylene", "structure_from": "One conformer of a single free molecule, which r²SCAN+rVV10 in our DFT code relaxed from the learned potential OrbMol's. Some such vapours are largely dimers, and some of these compounds may never have been made.", "definition": "A binding energy is the energy that takes one electron out of that atom's core shell, with the other electrons relaxed and the nuclei held, as in the main line of an X-ray photoelectron spectrum (XPS). It counts from the vacuum level. A shift is this line less the other, so that a positive one is a higher binding energy. Its initial-state part is the change in the depth of the shell's Kohn–Sham level without a hole, and its final-state part is the rest, which is negative where the hole is better screened. Satellites, multiplets and vibrations are left out.", "method": "Plane-wave PAW DFT in VASP 6.6.1, in r²SCAN, HSE06, RPBE and PBEsol, all on that one structure, with a cutoff of 450 eV, real-space projectors, Gaussian smearing of 0.05 eV and a cube 13 Å wide, with the Coulomb kernel cut off. The PAW files are Ge_d and H. Each energy is the difference of two self-consistent total energies, with and without the hole (ΔSCF). The hole is spherical and has no spin, and the rest of the core is frozen. The runs have no spin. The electron leaves the molecule. With a hole the bands' fillings are held, with few or no empty bands, so VASP's warnings of too few bands and of their order are expected. The energy is minimised until a step gains under 3 meV, or for at most 40 steps (twice, if those still gain over 30), in PBEsol from the ground state's orbitals, and then in each other functional from the last one's. That aims at the state which grows out of the ground state, though where the hole pulls an empty level down, electrons can drift into it. Ge's 3d shell is in the valence, so a hole in its 3p shell stands in for one in 3d. Charges are Bader's, from critic2, and count the hole's own. They're only a rough guide to a shift, since a hole makes its atom's basin swell, and the border between two atoms of one element moves easily.", "scale": "The calculation gives only differences, so each functional is made to match one measured line of each element, which no shift depends on: Ge 3d5/2 at 36.85 eV in GeH4 gas (our estimate from the unresolved doublet's 36.9 eV in Perry and Jolly, 1973, on a later calibration).", "known_errors": "Our lab check was on free molecules. r²SCAN missed 90 measured shifts between two gases or two atoms of one by 0.14 eV on average, or 7% of their mean size (HSE06 by 0.16 eV, RPBE by 0.21 eV and PBEsol by 0.17 eV), and by 0.8 at most, and had the right sign in 86 of the 86 of 0.2 eV or more. That met our own marks. On the molecules by which we chose the PAW files, r²SCAN's shifts differed on average from those of all-electron PySCF, whose whole core relaxes, by 0.04 eV for Ge (1%; 5 molecules; 0.10 eV in the final-state part alone). A line also depends on its structure: bonds 0.02 Å shorter moved one molecule's Hf 4f by 0.22 eV.", "second_code": "PySCF repeated the shifts on the same structures, also with a spherical hole that has no spin, but always in the line's own shell, and with the whole core relaxed. Its r²SCAN has all electrons, scalar relativity (X2C), and Dyall's triple-zeta basis, with its core functions on the hole's atom. That missed 84 of our check's measured shifts by 0.14 eV on average, or 7%, where VASP's r²SCAN missed them by 0.13.", "lines": [{"line": "Ge 3d5/2", "atom": "Ge1", "which_is": "Ge bonded to 2 H", "atoms_like_it_with_itself": 1, "bond_lengths_ang": {"H": [1.58, 1.58]}, "binding_energy_eV": {"r²SCAN": 37.54, "HSE06": 37.55, "RPBE": 37.53, "PBEsol": 37.6}, "shifts": [{"from": "free GeH4's Ge bonded to 4 H", "eV": {"r²SCAN": 0.69, "HSE06": 0.7, "RPBE": 0.68, "PBEsol": 0.75}, "initial-state_part_in_r²SCAN_eV": 0.31, "final-state_part_in_r²SCAN_eV": 0.38}], "that_shift_in_PySCF": {"eV": {"r²SCAN": 0.64}}, "in_r²SCAN": {"bader_charge_without_and_with_the_hole_e": [0.75, 1.24]}}], "agreement_of_the_functionals": {"shifts_whose_sign_they_agree_on": 1, "shifts_whose_sign_they_disagree_on": 0, "their_mean_span": "0.07 eV, or 11% of the shifts' mean size"}, "structure": {"about": "In Å. The atoms with lines are numbered.", "atoms": ["Ge1 0.00 0.00 0.00", "H -1.29 -0.88 0.25", "H 0.58 -1.11 -0.97"]}, "run_times": ["a molecule's ground state and core hole in PySCF, in r²SCAN (3 atoms): 20 s on 16 vCPUs (AMD EPYC)."]}